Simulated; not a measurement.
{"formula": "Nb2Co4Zn3", "space_group": "C2/m", "property": "relaxed structure and formation energy", "method": {"name": "r²SCAN", "program": "dft", "known_error": "On magnetic metals in our tests, it missed measured formation enthalpies by 0.08 eV per atom and volumes by 2% on average. Its competing phases and elements may have used any of our builds. Put on one zero, their energies agreed within 0.13 meV per atom in nine of ten, but about one magnetic run in fifty ended in another state."}, "notes": ["A learned potential took the relaxation's first steps, and DFT finished it. No distortion of lower symmetry was looked for, except any that an order of spins or orbitals brings, so the crystal may be unstable against one.", "The hull is built from a list of measured and predicted phases of these elements, in the same method. Most of those were relaxed by a learned potential and then loosely by DFT, which in a few left the potential's cell as it was.", "In our tests the cohesive energies of 22 transition metals missed by 0.4 eV per atom on average, and a compound carries its elements' errors in proportion.", "The states at the Fermi level are averaged over about 0.1 eV.", "A label such as Co1 counts that element's sites, in the structure's order.", "The formation energy is relative to bcc Nb, ferromagnetic fcc Co (lower in r²SCAN than its usual form) and hcp Zn.", "Our list of phases has no other structure of this formula, so none was compared.", "r²SCAN puts the magnetic metals Cr, Fe and Co too low in energy beside many of their compounds, so one that has been made can seem unstable, most of all where that element is among its competing phases. In our tests, the formation energies of CoSb, Co₂P, Zr₂Co, HfCo₂, FeGe, FeSi and Cr₃Si lay about 0.1 to 0.2 eV per atom above measured ones, but those of Pt's alloys with Cr or Fe (CrPt₃, FePt, FePt₃ and Fe₃Pt) lay about as far below.", "r²SCAN can give a metal moments that are too large, or that the real one lacks, and can choose the wrong order."], "caution": "Some of these results are doubtful; see the notes after them.", "values": {"formation_energy_eV_per_atom": -0.116, "energy_above_hull_meV_per_atom": 55, "cohesive_energy_eV_per_atom": 4.14, "band_gap_eV": 0.0, "states_at_fermi_level_per_eV_per_atom": 0.33, "unenhanced_sommerfeld_coefficient_mJ_per_K2_per_mol_of_atoms": 0.77, "density_g_per_cm3": 8.64, "volume_Å3_per_atom": 13.18, "magnetic_order": "antiferromagnetic", "kind_of_order_is_decided_in_this_method": true, "net_moment_μB_per_formula_unit": 0.0, "dimensions_of_bonding": 3, "is_polar": false, "nearest_neighbours_Å": {"Co–Co": 2.46, "Co–Zn": 2.5, "Nb–Co": 2.52}, "neighbours": {"Nb": "7 Co at 2.52 to 2.63 Å and 7 Zn at 2.75 to 2.99 Å", "Co1": "2 Co at 2.46 and 2.95 Å, 5 Zn at 2.50 to 2.91 Å and 3 Nb (2 at 2.61 and 1 at 2.63 Å)", "Co2": "4 Zn (1 at 2.52, 1 at 2.56 and 2 at 2.57 Å), 4 Nb (1 at 2.52, 1 at 2.55 and 2 at 2.56 Å) and 6 Co at 2.89 to 3.06 Å", "Zn1": "8 Co (2 at 2.56, 4 at 2.57 and 2 at 2.66 Å) and 6 Nb (2 at 2.88 and 4 at 2.97 Å)", "Zn2": "5 Co (4 at 2.50 to 2.53 and 1 at 2.91 Å), 3 Zn (2 at 2.62 and 1 at 2.67 Å) and 4 Nb (1 at 2.75, 1 at 2.89 and 2 at 2.99 Å)"}, "lowest_mixture_of_other_formulas": [{"formula": "NbCo2Zn", "space_group": "Fm-3m", "share_of_atoms": 0.8, "formation_energy_eV_per_atom": -0.182, "structure_is_from": "the Materials Project"}, {"formula": "Co2Zn3", "space_group": "P4_132", "share_of_atoms": 0.111, "formation_energy_eV_per_atom": -0.069, "structure_is_from": "our own calculations"}, {"formula": "NbZn3", "space_group": "Pm-3m", "share_of_atoms": 0.089, "formation_energy_eV_per_atom": -0.203, "structure_is_from": "the Materials Project"}], "energy_above_that_mixture_meV_per_atom": 55}, "structure": {"cell": {"a": 7.175, "b": 4.247, "c": 7.793, "beta": 88.02}, "sites": [["Nb", "4i", 0.3348, 0, 0.7855], ["Co", "4i", 0, 0, 0.3418], ["Co", "4i", 0.333, 0, 0.1094], ["Zn", "2a", 0, 0, 0], ["Zn", "4i", 0.3313, 0, 0.4328]], "relaxed_in": "r²SCAN", "before_relaxation": {"source": "a calculated one from the Alexandria database", "space_group": "C2/m", "cell": {"a": 7.598, "b": 3.981, "c": 7.892, "beta": 97.05}, "sites": [["Nb", "4i", 0.3316, 0, 0.7851], ["Co", "4i", 0.0044, 0, 0.3289], ["Co", "4i", 0.3336, 0, 0.1096], ["Zn", "2a", 0, 0, 0], ["Zn", "4i", 0.3402, 0, 0.435]]}}, "notes_on_the_results": {"notes": ["Against the structure on which the magnetic orders were first compared, the lowest one's relaxation strains the crystal by up to 2.2%."]}, "run_times": {"relaxation_and_ground_state": ["The learned potential PET-OMat, first guess at the structure, which DFT may not use (9 atoms): 10 s on 4 vCPUs (AMD EPYC).", "r²SCAN single point, 2 runs (9 atoms): 10 s (80 k-points, spin-polarised) and 17 s (360 k-points, light settings) on 4 vCPUs (AMD EPYC).", "r²SCAN single point, 26 runs (spin-polarised): from 8 s (9 atoms, 384 k-points, light settings) to 31 s (18 atoms, 384 k-points) on 16 vCPUs (AMD EPYC), summing to 7.1 min.", "r²SCAN relaxation, 7 runs: from 18 s (9 atoms, 324 k-points, spin-polarised, 4 steps) to 53 s (18 atoms, 168 k-points, spin-polarised, 7 steps) on 16 vCPUs (AMD EPYC), summing to 4.0 min.", "r²SCAN single point with band energies (18 atoms, 384 k-points, bands at 282 k-points, spin-polarised): 79 s on 16 vCPUs (AMD EPYC).", "Together these used 3.3 vCPU-hours."]}}